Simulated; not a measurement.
{"formula": "Sn2P2S6", "space_group": "R-3", "property": "effective masses", "method": {"name": "r²SCAN+rVV10 without spin–orbit coupling or phonons, as the bare bands' conductivity masses, averaged over each edge's carriers at 300 K", "program": "The DFT code and BoltzTraP2 26.3.1", "known_error": "In our tests against HSE06 with spin–orbit coupling, r²SCAN's mean masses were 8% off for the electrons of 12 semiconductors and 13% off for the holes of nine, which were mostly too light."}, "notes": ["A carrier's mass is the harmonic mean over directions.", "The distance to the next band is the least at one k-point, among the states within 0.1 eV of the edge.", "Spin–orbit coupling on its heavy atoms can change the masses markedly.", "Values are capped at 50 mₑ. A heavier mass is only rough, and the interpolation's noise can make it far too light.", "Coordinates of k are in the reciprocal axes of the conventional cell.", "The remaining notes are on the crystal's structure and ground state.", "The gap in r²SCAN+rVV10 is typically 20 to 30% too narrow, by our tests."], "caution": "The crystal's structure or ground state is in some doubt; see the notes after the results.", "values": {"electron_mass_mₑ": 0.97, "electron_masses_by_direction_mₑ": {"in the ab plane": 0.65, "along c": "over 50"}, "electron_density_of_states_mass_mₑ": 4.2, "effective_density_of_conduction_states_at_300_K_per_cm3": 2.2e+20, "conduction_bottom_at": "near k = (0.63, −0.3, 0.27)", "distance_to_the_next_conduction_band_eV": 0.67, "hole_mass_mₑ": 0.81, "hole_masses_by_direction_mₑ": {"in the ab plane": 0.71, "along c": 1.1}, "hole_density_of_states_mass_mₑ": 2.9, "effective_density_of_valence_states_at_300_K_per_cm3": 1.3e+20, "valence_top_at": "near k = (0.1, 0.19, 1.33)", "distance_to_the_next_valence_band_eV": 0.18}, "structure": {"cell": {"a": 6.586, "c": 19.21}, "sites": [["Sn", "6c", 0, 0, 0.1885], ["P", "6c", 0, 0, 0.4425], ["S", "18f", 0.0746, 0.3271, 0.5866]], "relaxed_in": "r²SCAN+rVV10", "starting_structure": "a calculated one from the Materials Project"}, "ground_state": {"method": "r²SCAN+rVV10", "program": "dft", "energy_above_hull_meV_per_atom": 65, "magnetic_order": "none"}, "notes_on_the_results": {"notes": ["Electrons, whose edge lies at a point near k = (0.63, −0.3, 0.27): 0.65 mₑ in the ab plane and 57 along c, with a harmonic mean of 0.97. Their density-of-states mass, with all bands and valleys, is 4.25 mₑ. At the edge's own wavevector, the next band lies 1.00 eV higher. Among the states within 0.1 eV of the edge, that vertical distance falls to about 0.67 eV.", "The remaining notes are on the crystal's structure and ground state.", "The crystal lies 65 meV per atom above another structure of this formula, a measured one (COD 7222638) in space group Pc."]}, "run_times": {"this_property": ["r²SCAN+rVV10 single point with band energies, 2 runs (10 atoms, 50 k-points): 7 s (bands at 2 k-points) and 10 s (bands at 43 k-points) on 4 vCPUs (AMD EPYC).", "r²SCAN+rVV10 single point with band energies, 5 runs (10 atoms, 50 k-points): from 9 s (bands at 320 k-points) to 13 s (bands at 271 k-points) on 16 vCPUs (AMD EPYC), summing to 55 s.", "BoltzTraP2, band interpolation and Boltzmann transport (10 atoms, 3 bands, 738 irreducible k-points): 33 s on 4 vCPUs (AMD EPYC).", "Together these used 18 vCPU-minutes."]}}